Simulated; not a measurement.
{"compound": "Ga(C8H14NO)(NMe2)2", "formula": "C12H26GaN3O", "g_per_mol": 298.1, "ligands_with_charges_guessed_from_their_bond_lengths": {"C8H14NO": "CC([O-])=CC(C)=NC(C)C, bound by 1 N and 1 O", "NMe2": "C[N-]C, bound by 1 N"}, "crystal": "The start is a measured structure (at 101 K, O’Donoghue et al., 2018, doi:10.1039/C7NJ04334A; COD 7056888). As it's used here, it's in P2_1/c and is made of molecules, with 4 C12H26GaN3O in a primitive cell.", "method": "Plane-wave PAW DFT in VASP 6.6.1, at 520 eV, without spin–orbit coupling. rev-vdW-DF2 relaxed the crystal, with its cell and in its starting symmetry unless a mode at Γ proved clearly unstable, and the free molecule. r²SCAN-D4, r²SCAN+rVV10 and, in all but the dearest crystals, PBE0-D4 are single points on those structures. The compound is taken to stay this crystal and to evaporate whole: melting, other crystal forms, the loss of a ligand and decomposition weren't calculated, so a value doesn't show that it can be sublimed. Each molecule is in a cube that keeps it over 9 Å from its images, with a dipole correction. The crystal's k-mesh is 2×2×1 for its energies, in a primitive cell of 7.7×13.2×14.5 Å, and repeats over at least 10.5 Å for its relaxation. PBE0's exact exchange is cut off at 7 Å in both phases. No larger or smaller molecule was tried in the vapour. Every method shares rev-vdW-DF2's harmonic vibrations. The crystal has no thermal expansion or disorder, which overstates the entropy of sublimation and the pressure. The gas is ideal, with one conformer and any mirror image. Above its melting point the real pressure is the liquid's, which is lower. The vibrations come from finite differences, of 0.007 Å in the gas and 0.007 Å in the crystal, in a cell of 344 atoms at one k-point, with Phonopy and no dipole–dipole correction. Imaginary modes count as real, and none as under 8 cm⁻¹. By our own approximation, each group that can turn has a weak further spring, so that its entropy tends to a free rotor's and doesn't grow without limit.", "known_errors": ["In a check against measurements, rev-vdW-DF2 met our marks for enthalpies and temperatures, but missed our mark for changes between like compounds. They're mostly halides, carbonyls, cyclopentadienyls and β-diketonates, with no amide or alkoxide. Some vibrations, single points and gases' shapes were redone after its first scores.", "On 69 measured crystals the enthalpy's mean error was 13% in rev-vdW-DF2, 13% in r²SCAN-D4, 19% in r²SCAN+rVV10 and 11% in PBE0-D4, with biases of +8%, +3%, +17% and +3%. Part of that is the measurements', as two of one compound differ by 13% on average, in the 39 that have several. In rev-vdW-DF2 the change between 92 like pairs was off by 14 kJ/mol (81% of its mean size), with the right sign in 40 of the 53 changes of 10 kJ/mol or more.", "On 29, the kelvins at which a measured pressure is reached were off by 8%, 12%, 8% and 12%, in that order of methods, and the pressures by a mean 1.0, 1.6, 1.0 and 1.7 powers of ten. For the 16 metal-organics, hypothetical packings included, log10 of the calculated pressure over the measured one averaged +1.2, +1.9, +0.1 and +2.4, and 9 M(acac)3's entropies of sublimation were 12 to 20% too high, which r²SCAN+rVV10's high enthalpies offset.", "Hypothetical packings were off by 24% in 25 enthalpies and 15% in 6 temperatures, in rev-vdW-DF2. The worst temperature, ZrBr4's, was off by -44%.", "A second DFT program, our DFT code, repeated 44 early crystals' static energies on the same structures. It differed by a mean 1.5% in r²SCAN+rVV10, but was always lower in rev-vdW-DF2: by 4 to 7% for compounds with carbon, and by up to 18% for halides.", "In small crystals, 680 eV (six tested) or finer grids (five) moved the static energies by 0.6% at most. Another 3 Å on the least vacuum and the mesh's least repeat (eleven) moved them by up to 0.3%, or 2% in SbI3. A larger cell for the vibrations moved six crystals' entropies by up to 1.6%, and their lowest optical modes by up to 7%, but in 39 whose first cell had forces of over 0.04 eV/Å it moved the entropy by up to 6%, and in 17 of those a low mode by 10 to 58%. ", "For a random 30 early molecules of over 35 atoms, a longer search of the gas's shapes, from another seed, gained at most 0.6 kJ/mol (0.3% of the static energy). "], "spin": {"net_unpaired_electrons": "0", "about": "No other spin of the crystal's own molecule was calculated."}, "sublimation": [{"change": "Ga(C8H14NO)(NMe2)2, crystal → Ga(C8H14NO)(NMe2)2, gas", "static_energy_kJ_per_mol": {"rev-vdW-DF2": 121.7, "r²SCAN-D4": 114.3, "r²SCAN+rVV10": 127.8, "PBE0-D4": 106.1, "range": "21.7 kJ/mol, 18% of their mean size"}, "enthalpy_at_298_K_kJ_per_mol": {"rev-vdW-DF2": 116.9, "r²SCAN-D4": 109.5, "r²SCAN+rVV10": 123.0, "PBE0-D4": 101.3, "range": "21.7 kJ/mol, 19% of their mean size"}, "entropy_at_298_K_and_1_bar_J_per_mol_K": 265, "zero_point_change_kJ_per_mol": -5.9}], "vapour_pressure_over_the_crystal": {"°C": [25, 50, 100, 150], "log10_Pa": {"r²SCAN-D4": [-0.3, 1.1, 3.5, 5.3], "r²SCAN+rVV10": [-2.7, -1.0, 3.6], "PBE0-D4": [1.1, 4.6, 6.3]}, "K_at_which_it_is_133_Pa_(1_Torr)": {"rev-vdW-DF2": 366, "r²SCAN-D4": 342, "r²SCAN+rVV10": 385, "PBE0-D4": 317, "range": "68 K, 19% of their mean size"}}, "parts_of_the_first_static_energy_kJ_per_mol": {"parting_the_rigid_molecules_in_rev-vdW-DF2": 128.3, "their_relaxing_in_the_gas_in_rev-vdW-DF2": -6.6, "the_D4_term_of_r²SCAN-D4": 69.3, "the_D4_term_of_PBE0-D4": 113.7}, "in_rev-vdW-DF2": {"mean_bonds_Å": {"measured": {"Ga–O": 1.9, "Ga–N": 1.904}, "relaxed_crystal": {"Ga–O": 1.932, "Ga–N": 1.913}, "gas": {"Ga–O": 1.936, "Ga–N": 1.901}}, "crystal": {"density_g_per_cm3": 1.355, "short_contacts_between_molecules_Å": {"N···H": 2.62, "O···H": 2.47, "C···H": 2.81}, "lowest_optical_modes_at_Γ_cm-1": "27 30 34 36 38 41 46 50 50 52 53 55", "space_group": "P2_1/c", "hall_symbol": "-P 2ybc", "cell_Å_and_degrees": [7.732, 14.549, 14.121, 90.0, 113.132, 90.0], "fractional_sites": "Ga 0.7157 0.7758 0.9077; O 0.8613 0.8683 0.0041; N 0.6091 0.8246 0.7740; N 0.8903 0.6802 0.9373; N 0.5079 0.7700 0.9575; C 0.6280 0.9009 0.0712; C 0.7981 0.9159 0.0624; C 0.4934 0.8303 0.0246; C 0.9293 0.9898 0.1245; C 0.3344 0.8249 0.0610; C 0.5054 0.9096 0.7653; C 0.7196 0.8287 0.7112; C 0.8692 0.6045 0.8672; C 0.9790 0.6508 0.0438; C 0.4439 0.6102 0.8919; C 0.2095 0.7364 0.8120; C 0.3599 0.6994 0.9120; H 0.5946 0.9470 0.1224; H 0.0640 0.9582 0.1750; H 0.8715 0.0279 0.1727; H 0.9623 0.0380 0.0736; H 0.1975 0.8068 0.0007; H 0.3199 0.8909 0.0952; H 0.3704 0.7723 0.1226; H 0.5980 0.9712 0.7919; H 0.4175 0.9059 0.8106; H 0.4108 0.9228 0.6839; H 0.7911 0.7629 0.7130; H 0.8283 0.8838 0.7349; H 0.6270 0.8429 0.6298; H 0.7881 0.5457 0.8798; H 0.0088 0.5760 0.8773; H 0.7979 0.6264 0.7864; H 0.8995 0.5954 0.0640; H 0.9953 0.7090 0.0965; H 0.1214 0.6225 0.0603; H 0.4947 0.6187 0.8296; H 0.3346 0.5564 0.8673; H 0.5613 0.5855 0.9613; H 0.1418 0.7985 0.8262; H 0.0994 0.6844 0.7767; H 0.2746 0.7534 0.7574; H 0.2947 0.6842 0.9671"}, "gas": {"Ga(C8H14NO)(NMe2)2": {"search": "The learned potential OrbMol-v2 relaxed 32 shaken starts, with any groups turned, and no other isomer tried. DFT relaxed the shape that it has in the crystal's start, and the potential's lowest. The second ended lower, by 2.1 kJ/mol.", "ligand_atoms_at_bonding_distance": "Ga has 3 N and 1 O", "dipole_D": 4.32, "symmetry_within_0.3_Å": {"symmetry_number": 1, "is_chiral": true}, "lowest_modes_cm-1": "30 42 46 54 73 75 79 90 110 121 124 154", "structure_Å": "Ga -0.116 -0.384 0.519; O 0.979 0.967 1.369; N 0.737 -2.032 0.427; N -1.731 -0.328 1.414; N -0.056 0.461 -1.292; C 1.813 1.875 -0.678; C 1.817 1.706 0.704; C 0.860 1.367 -1.604; C 2.817 2.437 1.557; C 0.936 1.938 -3.005; C 1.881 -2.211 -0.442; C 0.826 -2.847 1.623; C -2.658 -1.435 1.441; C -2.294 0.906 1.909; C -2.380 0.925 -1.944; C -1.417 -1.398 -2.207; C -1.123 0.102 -2.250; H 2.565 2.550 -1.085; H 3.495 3.064 0.965; H 3.405 1.708 2.135; H 2.282 3.066 2.286; H 1.096 1.146 -3.753; H 1.763 2.653 -3.079; H 0.006 2.462 -3.275; H 1.799 -1.571 -1.335; H 1.953 -3.263 -0.790; H 2.850 -1.973 0.055; H -0.033 -2.663 2.286; H 1.752 -2.653 2.212; H 0.832 -3.927 1.367; H -2.180 -2.356 1.073; H -3.565 -1.253 0.817; H -3.022 -1.635 2.472; H -3.176 1.248 1.318; H -1.543 1.711 1.891; H -2.642 0.799 2.959; H -2.749 0.686 -0.935; H -3.174 0.697 -2.672; H -2.170 2.005 -1.985; H -0.512 -1.992 -2.398; H -2.168 -1.644 -2.973; H -1.821 -1.702 -1.229; H -0.784 0.342 -3.269"}}}, "run_times": ["r²SCAN single point on a molecule, to choose its spin, in VASP (43 atoms): 111 s on 16 vCPUs (AMD EPYC).", "rev-vdW-DF2 relaxation of a crystal and its cell in VASP (172 atoms): 898 s on 16 vCPUs (AMD EPYC).", "rev-vdW-DF2 force constants of a crystal by finite differences in VASP, 19 runs (344 atoms): 1,970 to 3,250 s each on 32 vCPUs (AMD EPYC, Intel Xeon).", "phonons and free energies from the force constants, in Phonopy (172 atoms): 9 s on 4 vCPUs (Intel Xeon).", "single points on a crystal, up to r²SCAN+rVV10, in VASP (172 atoms): 939 s on 16 vCPUs (AMD EPYC).", "single points on a crystal, up to PBE0, in VASP (172 atoms): 4,517 s on 16 vCPUs (AMD EPYC).", "rev-vdW-DF2 single point on a molecule in its crystal's shape, in VASP (43 atoms): 121 s on 16 vCPUs (AMD EPYC).", "a search of a molecule's shapes, with the learned potential OrbMol-v2 (43 atoms): 93 s on 8 vCPUs (Intel Xeon).", "rev-vdW-DF2 relaxation of a molecule in VASP, 2 runs (43 atoms): 343 to 502 s each on 16 vCPUs (AMD EPYC, Intel Xeon).", "rev-vdW-DF2 force constants of a molecule by finite differences in VASP, 6 runs (43 atoms): 1,848 to 3,231 s each on 16 vCPUs (AMD EPYC, Intel Xeon).", "single points on a molecule, up to r²SCAN+rVV10, in VASP (43 atoms): 585 s on 16 vCPUs (AMD EPYC).", "single points on a molecule, up to PBE0, in VASP (43 atoms): 266 s on 16 vCPUs (AMD EPYC)."]}